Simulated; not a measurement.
{"series": "Ions by the loss of X from SiMeX3, in the gas", "what_changes": "the ligand X", "about": "These values are gathered from the members' own records, and the series may have further members that aren't given here. A pair of members is compared in the methods that have both. The methods disagree on it if two put it in opposite orders, each by more than any stated margin, and it's otherwise too close to tell if one is within that margin. Signs are counted likewise. A percentage is null where the mean size is within the margin. Agreement between methods doesn't show that they're right.", "quantities": [{"quantity": "the threshold at 0 K of dissociative attachment, with the electron on what is lost, in eV", "methods_and_checks": ["A threshold is the least energy that an electron has to bring for the parts at rest, with no barrier or resonance calculated, and a negative one means that the step gives out energy. Single points in PySCF, in a triple-zeta basis with diffuse functions (quadruple zeta for CCSD(T)), on ωB97X-D3(BJ) structures, with a shared spin–orbit shift and, unless the value is vertical, zero-point energy. A member may never have been made. Each ion has the lowest form that any start reached. Other isomers weren't searched for, and may lie lower. Thresholds of attachment aren't checked against measurements."], "members": [{"member": "e⁻ + SiH3Me → SiH2Me + H⁻ (X = H)", "ωB97M-V": 3.2, "PBE0-D3(BJ)": 3.15, "r²SCAN-D4": 3.06, "B2GP-PLYP-D3(BJ)": 3.34, "CCSD(T)": 3.21}, {"member": "e⁻ + SiMeF3 → SiMeF2 + F⁻ (X = F)", "ωB97M-V": 3.74, "PBE0-D3(BJ)": 3.56, "r²SCAN-D4": 3.61, "B2GP-PLYP-D3(BJ)": 3.64, "CCSD(T)": 3.77}, {"member": "e⁻ + SiMeCl3 → SiMeCl2 + Cl⁻ (X = Cl)", "ωB97M-V": 1.29, "PBE0-D3(BJ)": 1.17, "r²SCAN-D4": 1.11, "B2GP-PLYP-D3(BJ)": 1.22, "CCSD(T)": 1.28}, {"member": "e⁻ + SiMeBr3 → SiMeBr2 + Br⁻ (X = Br)", "ωB97M-V": 0.73, "PBE0-D3(BJ)": 0.62, "r²SCAN-D4": 0.53, "B2GP-PLYP-D3(BJ)": 0.68, "CCSD(T)": 0.68}, {"member": "e⁻ + SiMeI3 → SiMeI2 + I⁻ (X = I)", "ωB97M-V": 0.11, "PBE0-D3(BJ)": 0.05, "r²SCAN-D4": -0.08, "B2GP-PLYP-D3(BJ)": 0.13, "CCSD(T)": 0.05}, {"member": "e⁻ + SiMe(NH2)3 → SiMe(NH2)2 + NH2⁻ (X = NH2, amido)", "ωB97M-V": 4.17, "PBE0-D3(BJ)": 4.02, "r²SCAN-D4": 3.93, "B2GP-PLYP-D3(BJ)": 4.06, "CCSD(T)": 4.07}, {"member": "e⁻ + SiMe(NMe2)3 → SiMe(NMe2)2 + NMe2⁻ (X = NMe2, dimethylamido)", "ωB97M-V": 3.81, "PBE0-D3(BJ)": 3.55, "r²SCAN-D4": 3.39, "B2GP-PLYP-D3(BJ)": 3.71}, {"member": "e⁻ + SiMe(OH)3 → SiMe(OH)2 + OH⁻ (X = OH, hydroxo)", "ωB97M-V": 4.15, "PBE0-D3(BJ)": 3.99, "r²SCAN-D4": 3.95, "B2GP-PLYP-D3(BJ)": 4.02, "CCSD(T)": 4.08}, {"member": "e⁻ + SiMe(OMe)3 → SiMe(OMe)2 + OCH3⁻ (X = OMe, methoxo)", "ωB97M-V": 3.82, "PBE0-D3(BJ)": 3.56, "r²SCAN-D4": 3.51, "B2GP-PLYP-D3(BJ)": 3.74, "CCSD(T)": 3.8}, {"member": "e⁻ + SiMe(OEt)3 → SiMe(OEt)2 + OEt⁻ (X = OEt, ethoxo)", "ωB97M-V": 3.72, "PBE0-D3(BJ)": 3.45, "r²SCAN-D4": 3.37, "B2GP-PLYP-D3(BJ)": 3.61}], "agreement": {"margin": 0.05, "all methods": {"on_each_member's_sign": {"agree": 9, "disagree": 1}, "on_each_pair's_order": {"agree": 39, "disagree": 2, "too_close_to_tell": 4}}, "PBE0-D3(BJ) against ωB97M-V": {"on_each_member's_sign": {"agree": 9, "disagree": 0, "too_close_to_tell": 1}, "on_each_pair's_order": {"agree": 40, "disagree": 0, "too_close_to_tell": 5}, "mean_difference": -0.162, "mean_absolute_difference_as_percent_of_the_mean_size": 5.6, "mean_absolute_difference_in_changes_between_members_as_percent_of_their_mean_size": 5.8}, "r²SCAN-D4 against ωB97M-V": {"on_each_member's_sign": {"agree": 9, "disagree": 1}, "on_each_pair's_order": {"agree": 39, "disagree": 2, "too_close_to_tell": 4}, "mean_difference": -0.236, "mean_absolute_difference_as_percent_of_the_mean_size": 8.2, "mean_absolute_difference_in_changes_between_members_as_percent_of_their_mean_size": 6.5}, "B2GP-PLYP-D3(BJ) against ωB97M-V": {"on_each_member's_sign": {"agree": 10, "disagree": 0}, "on_each_pair's_order": {"agree": 42, "disagree": 0, "too_close_to_tell": 3}, "mean_difference": -0.059, "mean_absolute_difference_as_percent_of_the_mean_size": 3.2, "mean_absolute_difference_in_changes_between_members_as_percent_of_their_mean_size": 5.0}, "CCSD(T) against ωB97M-V": {"on_each_member's_sign": {"agree": 7, "disagree": 0, "too_close_to_tell": 1}, "on_each_pair's_order": {"agree": 26, "disagree": 0, "too_close_to_tell": 2}, "mean_difference": -0.0338, "mean_absolute_difference_as_percent_of_the_mean_size": 1.7, "mean_absolute_difference_in_changes_between_members_as_percent_of_their_mean_size": 2.8}}}, {"quantity": "the threshold at 0 K of dissociative ionisation, in eV", "methods_and_checks": ["A threshold is the least energy that an electron has to bring for the parts at rest, with no barrier or resonance calculated, and a negative one means that the step gives out energy. Single points in PySCF, in a triple-zeta basis with diffuse functions (quadruple zeta for CCSD(T)), on ωB97X-D3(BJ) structures, with a shared spin–orbit shift and, unless the value is vertical, zero-point energy. A member may never have been made. Each ion has the lowest form that any start reached. Other isomers weren't searched for, and may lie lower. The check that follows covers only the members that are marked as within it. On 16 measured thresholds of dissociative ionisation (of halomethanes, three hydrides and three carbonyls), ωB97M-V is off by a mean of 0.25 eV (2.1%), which passes the limit of 3% that was set beforehand, as do its trends."], "members": [{"member": "e⁻ + SiH3Me → SiH2Me⁺ + H + 2 e⁻ (X = H)", "ωB97M-V": 11.17, "PBE0-D3(BJ)": 11.16, "r²SCAN-D4": 11.25, "B2GP-PLYP-D3(BJ)": 11.13, "CCSD(T)": 11.29}, {"member": "e⁻ + SiMeF3 → SiMeF2⁺ + F + 2 e⁻ (X = F)", "ωB97M-V": 14.6, "PBE0-D3(BJ)": 14.53, "r²SCAN-D4": 14.67, "B2GP-PLYP-D3(BJ)": 14.63, "CCSD(T)": 14.77}, {"member": "e⁻ + SiMeCl3 → SiMeCl2⁺ + Cl + 2 e⁻ (X = Cl)", "ωB97M-V": 12.01, "PBE0-D3(BJ)": 12.01, "r²SCAN-D4": 12.04, "B2GP-PLYP-D3(BJ)": 11.96, "CCSD(T)": 12.06}, {"member": "e⁻ + SiMeBr3 → SiMeBr2⁺ + Br + 2 e⁻ (X = Br)", "ωB97M-V": 11.0, "PBE0-D3(BJ)": 11.08, "r²SCAN-D4": 11.1, "B2GP-PLYP-D3(BJ)": 11.02, "CCSD(T)": 11.08}, {"member": "e⁻ + SiMeI3 → SiMeI2⁺ + I + 2 e⁻ (X = I)", "ωB97M-V": 9.94, "PBE0-D3(BJ)": 10.03, "r²SCAN-D4": 9.96, "B2GP-PLYP-D3(BJ)": 9.94, "CCSD(T)": 9.94}, {"member": "e⁻ + SiMe(NH2)3 → SiMe(NH2)2⁺ + NH2 + 2 e⁻ (X = NH2, amido)", "ωB97M-V": 10.12, "PBE0-D3(BJ)": 10.04, "r²SCAN-D4": 9.98, "B2GP-PLYP-D3(BJ)": 10.08, "CCSD(T)": 10.22}, {"member": "e⁻ + SiMe(NMe2)3 → SiMe(NMe2)2⁺ + NMe2 + 2 e⁻ (X = NMe2, dimethylamido)", "ωB97M-V": 9.28, "PBE0-D3(BJ)": 9.15, "r²SCAN-D4": 9.01, "B2GP-PLYP-D3(BJ)": 9.21}, {"member": "e⁻ + SiMe(OH)3 → SiMe(OH)2⁺ + OH + 2 e⁻ (X = OH, hydroxo)", "ωB97M-V": 12.04, "PBE0-D3(BJ)": 11.96, "r²SCAN-D4": 12.0, "B2GP-PLYP-D3(BJ)": 12.04, "CCSD(T)": 12.19}, {"member": "e⁻ + SiMe(OMe)3 → SiMe(OMe)2⁺ + OCH3 + 2 e⁻ (X = OMe, methoxo)", "ωB97M-V": 11.08, "PBE0-D3(BJ)": 10.94, "r²SCAN-D4": 10.95, "B2GP-PLYP-D3(BJ)": 11.09, "CCSD(T)": 11.26}, {"member": "e⁻ + SiMe(OEt)3 → SiMe(OEt)2⁺ + OEt + 2 e⁻ (X = OEt, ethoxo)", "note": "OEt keeps 1 imaginary mode, of up to 64i cm⁻¹, which pushing the atoms that way didn't remove.", "ωB97M-V": 10.88, "PBE0-D3(BJ)": 10.72, "r²SCAN-D4": 10.73, "B2GP-PLYP-D3(BJ)": 10.9}], "agreement": {"margin": 0.05, "all methods": {"on_each_member's_sign": {"agree": 10, "disagree": 0}, "on_each_pair's_order": {"agree": 41, "disagree": 1, "too_close_to_tell": 3}}, "PBE0-D3(BJ) against ωB97M-V": {"on_each_member's_sign": {"agree": 10, "disagree": 0}, "on_each_pair's_order": {"agree": 42, "disagree": 1, "too_close_to_tell": 2}, "mean_difference": -0.05, "mean_absolute_difference_as_percent_of_the_mean_size": 0.7, "mean_absolute_difference_in_changes_between_members_as_percent_of_their_mean_size": 6.4}, "r²SCAN-D4 against ωB97M-V": {"on_each_member's_sign": {"agree": 10, "disagree": 0}, "on_each_pair's_order": {"agree": 42, "disagree": 1, "too_close_to_tell": 2}, "mean_difference": -0.043, "mean_absolute_difference_as_percent_of_the_mean_size": 0.9, "mean_absolute_difference_in_changes_between_members_as_percent_of_their_mean_size": 8.9}, "B2GP-PLYP-D3(BJ) against ωB97M-V": {"on_each_member's_sign": {"agree": 10, "disagree": 0}, "on_each_pair's_order": {"agree": 43, "disagree": 0, "too_close_to_tell": 2}, "mean_difference": -0.012, "mean_absolute_difference_as_percent_of_the_mean_size": 0.2, "mean_absolute_difference_in_changes_between_members_as_percent_of_their_mean_size": 2.5}, "CCSD(T) against ωB97M-V": {"on_each_member's_sign": {"agree": 8, "disagree": 0}, "on_each_pair's_order": {"agree": 26, "disagree": 0, "too_close_to_tell": 2}, "mean_difference": 0.106, "mean_absolute_difference_as_percent_of_the_mean_size": 0.9, "mean_absolute_difference_in_changes_between_members_as_percent_of_their_mean_size": 4.6}}}, {"quantity": "the threshold at 0 K of dissociative attachment, with the electron on what remains, in eV", "methods_and_checks": ["A threshold is the least energy that an electron has to bring for the parts at rest, with no barrier or resonance calculated, and a negative one means that the step gives out energy. Single points in PySCF, in a triple-zeta basis with diffuse functions (quadruple zeta for CCSD(T)), on ωB97X-D3(BJ) structures, with a shared spin–orbit shift and, unless the value is vertical, zero-point energy. A member may never have been made. Each ion has the lowest form that any start reached. Other isomers weren't searched for, and may lie lower. Thresholds of attachment aren't checked against measurements."], "members": [{"member": "e⁻ + SiH3Me → SiH2Me⁻ + H (X = H)", "ωB97M-V": 2.79, "PBE0-D3(BJ)": 2.72, "r²SCAN-D4": 2.77, "B2GP-PLYP-D3(BJ)": 2.86, "CCSD(T)": 2.81}, {"member": "e⁻ + SiMeF3 → SiMeF2⁻ + F (X = F)", "ωB97M-V": 5.36, "PBE0-D3(BJ)": 5.31, "r²SCAN-D4": 5.51, "B2GP-PLYP-D3(BJ)": 5.48, "CCSD(T)": 5.5}, {"member": "e⁻ + SiMeCl3 → SiMeCl2⁻ + Cl (X = Cl)", "ωB97M-V": 2.59, "PBE0-D3(BJ)": 2.64, "r²SCAN-D4": 2.71, "B2GP-PLYP-D3(BJ)": 2.61, "CCSD(T)": 2.58}, {"member": "e⁻ + SiMeBr3 → SiMeBr2⁻ + Br (X = Br)", "ωB97M-V": 1.46, "PBE0-D3(BJ)": 1.62, "r²SCAN-D4": 1.68, "B2GP-PLYP-D3(BJ)": 1.58, "CCSD(T)": 1.5}, {"member": "e⁻ + SiMeI3 → SiMeI2⁻ + I (X = I)", "ωB97M-V": 0.33, "PBE0-D3(BJ)": 0.55, "r²SCAN-D4": 0.53, "B2GP-PLYP-D3(BJ)": 0.52, "CCSD(T)": 0.35}, {"member": "e⁻ + SiMe(NH2)3 → SiMe(NH2)2⁻ + NH2 (X = NH2, amido)", "ωB97M-V": 4.01, "PBE0-D3(BJ)": 3.95, "r²SCAN-D4": 3.9, "B2GP-PLYP-D3(BJ)": 4.04, "CCSD(T)": 3.97}, {"member": "e⁻ + SiMe(NMe2)3 → SiMe(NMe2)2⁻ + NMe2 (X = NMe2, dimethylamido)", "ωB97M-V": 3.25, "PBE0-D3(BJ)": 3.16, "r²SCAN-D4": 3.01, "B2GP-PLYP-D3(BJ)": 3.33}, {"member": "e⁻ + SiMe(OH)3 → SiMe(OH)2⁻ + OH (X = OH, hydroxo)", "ωB97M-V": 4.71, "PBE0-D3(BJ)": 4.65, "r²SCAN-D4": 4.71, "B2GP-PLYP-D3(BJ)": 4.79, "CCSD(T)": 4.76}, {"member": "e⁻ + SiMe(OMe)3 → SiMe(OMe)2⁻ + OCH3 (X = OMe, methoxo)", "ωB97M-V": 4.04, "PBE0-D3(BJ)": 3.93, "r²SCAN-D4": 3.95, "B2GP-PLYP-D3(BJ)": 4.21, "CCSD(T)": 4.17}, {"member": "e⁻ + SiMe(OEt)3 → SiMe(OEt)2⁻ + OEt (X = OEt, ethoxo)", "note": "OEt keeps 1 imaginary mode, of up to 64i cm⁻¹, which pushing the atoms that way didn't remove.", "ωB97M-V": 3.99, "PBE0-D3(BJ)": 3.88, "r²SCAN-D4": 3.89, "B2GP-PLYP-D3(BJ)": 4.16}], "agreement": {"margin": 0.05, "all methods": {"on_each_member's_sign": {"agree": 10, "disagree": 0}, "on_each_pair's_order": {"agree": 42, "disagree": 1, "too_close_to_tell": 2}}, "PBE0-D3(BJ) against ωB97M-V": {"on_each_member's_sign": {"agree": 10, "disagree": 0}, "on_each_pair's_order": {"agree": 42, "disagree": 0, "too_close_to_tell": 3}, "mean_difference": -0.012, "mean_absolute_difference_as_percent_of_the_mean_size": 3.0, "mean_absolute_difference_in_changes_between_members_as_percent_of_their_mean_size": 7.1}, "r²SCAN-D4 against ωB97M-V": {"on_each_member's_sign": {"agree": 10, "disagree": 0}, "on_each_pair's_order": {"agree": 42, "disagree": 0, "too_close_to_tell": 3}, "mean_difference": 0.013, "mean_absolute_difference_as_percent_of_the_mean_size": 3.8, "mean_absolute_difference_in_changes_between_members_as_percent_of_their_mean_size": 10.3}, "B2GP-PLYP-D3(BJ) against ωB97M-V": {"on_each_member's_sign": {"agree": 10, "disagree": 0}, "on_each_pair's_order": {"agree": 42, "disagree": 0, "too_close_to_tell": 3}, "mean_difference": 0.105, "mean_absolute_difference_as_percent_of_the_mean_size": 3.2, "mean_absolute_difference_in_changes_between_members_as_percent_of_their_mean_size": 4.0}, "CCSD(T) against ωB97M-V": {"on_each_member's_sign": {"agree": 8, "disagree": 0}, "on_each_pair's_order": {"agree": 27, "disagree": 0, "too_close_to_tell": 1}, "mean_difference": 0.0438, "mean_absolute_difference_as_percent_of_the_mean_size": 1.8, "mean_absolute_difference_in_changes_between_members_as_percent_of_their_mean_size": 3.6}}}]}